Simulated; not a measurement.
{"formula": "AgCuCdSnSe4", "space_group": "I-4", "property": "surface energy and work function", "of": {"face": "(0 0 1)", "terminations": ["half a plane of AgCd, with 2 Se at 1.63 Å beneath it as cut", "half a plane of AgCd, with 2 Se at 1.63 Å beneath it as cut"]}, "method": {"name": "r²SCAN+rVV10 on a slab", "program": "dft", "known_error": "In our r²SCAN tests, work functions were 0.2 eV too low on average and up to 0.7 (37 faces of 16 crystals), and five elements' mean surface energies within 21% of measurement; compounds' are untested."}, "notes": ["The surface stress is rough: in our test on one face of a metal, it went from 0.8 to 1.9 N/m with the mesh and the thickness.", "The cut leaves half of one plane on each side, and a face that ends in a whole plane can have very different values.", "The cut breaks 5.9 Ag–Se (2.62 Å) and 5.9 Cd–Se (2.64 Å) bonds per nm², for the two new faces together.", "The slab's two sides end in the same planes, but their atoms may lie differently, so its energy and stress are their means, and any pair of numbers has one for each.", "The slab is bare and stoichiometric. A learned potential (PET-OMat) chose its cut and starting positions, from which r²SCAN+rVV10 relaxed it, with its middle held. A reconstruction may have been missed, and no other thickness was tried.", "The values leave out spin–orbit coupling.", "The remaining notes are on the crystal's structure and ground state.", "r²SCAN+rVV10 puts Cu's and Ag's filled d levels too high, so such a compound's gap is typically 0.6 to 1.1 eV too narrow, and can close."], "caution": "Some of these results are doubtful; see the notes after them.", "values": {"mean_surface_energy_J_per_m2": 0.76, "work_function_eV": [3.72, 4.62], "mean_tensile_surface_stress_averaged_over_directions_N_per_m": -0.1, "outer_atoms_move_out_from_slab_middle_A": [{"Ag": -0.07, "Cd": -1.23}, {"Ag": -1.28, "Cd": -1.37}]}, "structure": {"cell": {"a": 5.824, "c": 12.162}, "sites": [["Ag", "2a", 0, 0, 0], ["Cu", "2c", 0, 0.5, 0.25], ["Cd", "2b", 0, 0, 0.5], ["Sn", "2d", 0, 0.5, 0.75], ["Se", "8g", 0.2362, 0.2599, 0.1341]], "relaxed_in": "r²SCAN+rVV10", "starting_structure": "a calculated one from the Open Quantum Materials Database", "slab": {"atoms": 48, "thickness_A": 18.2, "surface_cell": {"a": 8.24, "b": 8.24, "gamma": 90.0}}}, "ground_state": {"method": "r²SCAN+rVV10", "program": "dft", "energy_above_hull_meV_per_atom": 24, "magnetic_order": "none"}, "notes_on_the_results": {"notes": ["Relaxing moves Cd atoms by up to 1.4 Å, so the values are of a face that has rearranged, and may no longer end as it was cut.", "Another cut of this face gives 0.8 J/m², as the mean of its two sides."]}, "run_times": {"this_property": ["The learned potential PET-OMat, first guess at the structure, which DFT may not use (8 atoms): 9 s on 4 vCPUs (AMD EPYC).", "The learned potential PET-OMat, screening and relaxations of candidate slabs, 3 runs (at most 112 atoms): from 82 s (1 face) to 6.7 min (14 faces) on 16 vCPUs, summing to 9.8 min.", "r²SCAN+rVV10 relaxation in a fixed cell, 5 runs (cell with vacuum): from 2.3 min (24 atoms, 35 k-points, 7 steps) to 10 min (48 atoms, 28 k-points, 12 steps) on 16 vCPUs (AMD EPYC), summing to 25 min.", "r²SCAN+rVV10 single point, 10 runs: from 33 s (8 atoms, 1,024 k-points) to 4.5 min (48 atoms, 50 k-points, cell with vacuum) on 16 vCPUs (AMD EPYC), summing to 22 min.", "r²SCAN+rVV10 single point with band energies, 2 runs (cell with vacuum): 3.2 min (24 atoms, 80 k-points, bands at 29 k-points) and 4.5 min (48 atoms, 40 k-points, bands at 17 k-points) on 16 vCPUs (AMD EPYC).", "Together these used 17 vCPU-hours.", "These runs were for 5 cuts of its faces together."]}}